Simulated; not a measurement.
{"material": "amorphous Sr₀.₈Ca₀.₂O₁ on 4H-SiC", "family": "amorphous insulators on GaN and silicon carbide", "design": {"channel": "4H-SiC", "host": "Sr", "guest": "Ca", "share": 0.2, "nitrogen": 0}, "what": "one cell of amorphous Sr₀.₈Ca₀.₂O₁", "formula": "Ca10Sr40O50", "method": "Quenched from the melt with the learned potential PET-MAD, which also gave the vibrations, and relaxed with its cell in r²SCAN (our DFT code). The gap with vibrations is from one snapshot, so its difference from the gap at rest is noisy. A gap is at Γ. It passes over one filled level for every 20 anions, and up to as many empty ones that are spread over fewer than ten atoms. The optical permittivity is from r²SCAN in VASP.", "check_against_measurements": {"summary": "Barriers for holes were compared with 18 photoemission values from three groups, mostly of simple oxides on GaN. A change of insulator within one group's values was 0.63 eV off, against 1.03 eV for predicting no change, but among the metal oxides alone it was hardly better than predicting no change. Barriers for electrons failed the same check (1.6 eV off, no better than no change), and oxynitrides, the interface's own dipole and the other properties are unchecked.", "properties": {"barrier for holes": {"bar": "missed, with an error in a change of 0.63 eV, where 0.5 was allowed and predicting no change gives 1.03", "least_change_taken_as_resolved": "0.65 eV"}}, "failed": {"barrier for electrons": "an error in a change of 1.63 eV, against a bar of 0.50 and 1.60 for predicting no change"}}, "known_limit": "Against 12 measured cases on GaN and SiC, ten of this method's conduction edges were within about 0.8 eV, as often high as low. MgO's was about 3 eV too low, and that of an oxide of Al and Ti 1.5 eV too high. So a change in the barrier for electrons between insulators was no better than predicting none.", "caveats": ["By our own rule, a cell is partly crystallised if its cations' strongest Bragg peak is over half a perfect crystal's. Glassy ones have 0.15 to 0.4 of it, and some lie between.", "The hybrid's gaps of these glasses can miss those of real films by about 2 eV either way. Silica's is 9.9 eV against a measured 8.9 (Afanas'ev and Stesmans, 2000), and MgO's barriers on GaN are 2.3 eV for holes and 0.1 for electrons, against a measured 1.2 and 2.8 (Supardan and colleagues, 2019)."], "quench_ps": 13.8, "partly_crystallised": false, "gap_ev": {"r2scan": 2.337, "hse06": 3.258, "dielectric_dependent_pbe0": 4.381, "dielectric_dependent_pbe0_with_vibrations": 4.225}, "cations": {"Ca": {"anions_around": 5.1, "median_bond_angstrom": 2.346}, "Sr": {"anions_around": 5.0, "median_bond_angstrom": 2.497}}, "largest_force_left_ev_angstrom": 0.028, "structure_from_learned_potential": {"lattice_angstrom": [[12.518, 0.0, 0.0], [0.0, 12.518, 0.0], [0.0, 0.0, 12.518]], "sites_fractional": [["O", 0.9775, 0.7359, 0.2452], ["Ca", 0.7026, 0.4441, 0.36], ["Sr", 0.0995, 0.533, 0.9587], ["Sr", 0.6846, 0.9923, 0.4852], ["Sr", 0.2482, 0.4192, 0.4549], ["O", 0.5606, 0.4399, 0.0364], ["Sr", 0.945, 0.3586, 0.4717], ["Sr", 0.2522, 0.8915, 0.3872], ["Ca", 0.4953, 0.1871, 0.397], ["Sr", 0.8906, 0.6584, 0.817], ["O", 0.2845, 0.8507, 0.6876], ["O", 0.0591, 0.4381, 0.1216], ["Sr", 0.6465, 0.0428, 0.7775], ["Sr", 0.4338, 0.9658, 0.5789], ["Sr", 0.1549, 0.2396, 0.9654], ["O", 0.5268, 0.7411, 0.9468], ["O", 0.9682, 0.2511, 0.9611], ["O", 0.119, 0.2921, 0.5274], ["Sr", 0.6051, 0.7261, 0.5832], ["O", 0.3065, 0.5225, 0.285], ["Sr", 0.1435, 0.8835, 0.0845], ["Ca", 0.6908, 0.8161, 0.8855], ["O", 0.2744, 0.8797, 0.9518], ["O", 0.2286, 0.364, 0.8268], ["O", 0.6092, 0.5847, 0.4319], ["Sr", 0.3697, 0.4347, 0.948], ["O", 0.0858, 0.0105, 0.7519], ["Sr", 0.8754, 0.3489, 0.8332], ["O", 0.8643, 0.3441, 0.2861], ["Sr", 0.9071, 0.7847, 0.0743], ["O", 0.9355, 0.292, 0.6681], ["Sr", 0.7148, 0.707, 0.3202], ["Sr", 0.0436, 0.6222, 0.5724], ["O", 0.1321, 0.199, 0.1607], ["Sr", 0.2238, 0.1492, 0.4549], ["O", 0.8365, 0.0624, 0.5668], ["O", 0.097, 0.9924, 0.4655], ["Sr", 0.5656, 0.594, 0.8251], ["Sr", 0.5586, 0.2669, 0.907], ["Sr", 0.4455, 0.6463, 0.3474], ["O", 0.7489, 0.5479, 0.2151], ["Sr", 0.6344, 0.0666, 0.1267], ["Sr", 0.3173, 0.699, 0.5824], ["O", 0.784, 0.187, 0.1283], ["Sr", 0.446, 0.3922, 0.2113], ["O", 0.4031, 0.3762, 0.5569], ["Ca", 0.2007, 0.3639, 0.204], ["O", 0.3231, 0.3118, 0.0806], ["O", 0.5452, 0.7346, 0.2166], ["Ca", 0.347, 0.4651, 0.7027], ["O", 0.6126, 0.9053, 0.6464], ["O", 0.6284, 0.0616, 0.319], ["Sr", 0.8263, 0.8686, 0.6463], ["O", 0.8243, 0.9272, 0.8237], ["O", 0.4264, 0.8043, 0.4563], ["O", 0.0379, 0.5177, 0.4072], ["O", 0.7782, 0.6901, 0.9774], ["O", 0.3329, 0.2763, 0.3244], ["O", 0.497, 0.3978, 0.7875], ["Sr", 0.462, 0.9447, 0.9533], ["O", 0.3747, 0.0435, 0.3764], ["O", 0.2983, 0.0954, 0.6197], ["O", 0.2834, 0.6017, 0.9566], ["Sr", 0.6312, 0.6279, 0.0776], ["O", 0.2047, 0.5365, 0.6212], ["Sr", 0.2694, 0.0184, 0.7898], ["Sr", 0.4858, 0.9179, 0.2815], ["Sr", 0.2169, 0.7393, 0.8401], ["Sr", 0.4246, 0.2229, 0.6742], ["O", 0.722, 0.2205, 0.8289], ["Ca", 0.1014, 0.3858, 0.6974], ["Sr", 0.7491, 0.2237, 0.6282], ["O", 0.0474, 0.7338, 0.9476], ["Ca", 0.9659, 0.2624, 0.1421], ["O", 0.7136, 0.6851, 0.7362], ["Ca", 0.9956, 0.8987, 0.8532], ["O", 0.7393, 0.364, 0.5085], ["O", 0.5648, 0.1416, 0.5637], ["Ca", 0.7507, 0.2031, 0.3082], ["Sr", 0.5716, 0.4531, 0.5818], ["O", 0.9771, 0.9574, 0.0271], ["Sr", 0.3155, 0.1384, 0.189], ["O", 0.6532, 0.981, 0.9622], ["Sr", 0.8492, 0.0877, 0.9584], ["O", 0.9934, 0.5019, 0.7963], ["O", 0.786, 0.8208, 0.4539], ["Sr", 0.1524, 0.6521, 0.2999], ["O", 0.4663, 0.607, 0.6636], ["Sr", 0.9396, 0.5267, 0.2411], ["O", 0.1441, 0.753, 0.4731], ["O", 0.6087, 0.3111, 0.2774], ["O", 0.4611, 0.1037, 0.8312], ["Sr", 0.9673, 0.8611, 0.3923], ["Sr", 0.7235, 0.3736, 0.1216], ["Ca", 0.123, 0.89, 0.6157], ["O", 0.4498, 0.0191, 0.1246], ["Sr", 0.0153, 0.1255, 0.6152], ["O", 0.2611, 0.801, 0.2212], ["O", 0.9969, 0.7787, 0.6893], ["Sr", 0.3733, 0.7273, 0.0717]]}, "structure_after_r2scan": {"lattice_angstrom": [[12.456, 0.206, 0.229], [0.206, 12.416, -0.484], [0.229, -0.484, 12.636]], "sites_fractional": [["O", 0.9521, 0.7078, 0.2533], ["Ca", 0.708, 0.4274, 0.3504], ["Sr", 0.1146, 0.5521, 0.9378], ["Sr", 0.6892, 0.9857, 0.4891], ["Sr", 0.2516, 0.4235, 0.4646], ["O", 0.5653, 0.4271, 0.046], ["Sr", 0.9531, 0.3473, 0.4569], ["Sr", 0.2493, 0.8899, 0.3692], ["Ca", 0.4947, 0.1843, 0.4107], ["Sr", 0.8891, 0.6681, 0.8204], ["O", 0.2813, 0.8574, 0.6693], ["O", 0.1222, 0.4694, 0.1055], ["Sr", 0.6288, 0.0483, 0.7654], ["Sr", 0.4247, 0.9654, 0.5696], ["Sr", 0.1374, 0.288, 0.9966], ["O", 0.5269, 0.7558, 0.9653], ["O", 0.9357, 0.2805, 0.0083], ["O", 0.1184, 0.303, 0.534], ["Sr", 0.6205, 0.7182, 0.5907], ["O", 0.322, 0.5279, 0.289], ["Sr", 0.153, 0.9564, 0.0829], ["Ca", 0.6917, 0.8216, 0.9105], ["O", 0.2676, 0.8946, 0.9333], ["O", 0.217, 0.3823, 0.8375], ["O", 0.6244, 0.5693, 0.4393], ["Sr", 0.3625, 0.4402, 0.9621], ["O", 0.0739, 0.0126, 0.7515], ["Sr", 0.8699, 0.3532, 0.8491], ["O", 0.8847, 0.31, 0.2749], ["Sr", 0.9315, 0.7896, 0.0826], ["O", 0.9279, 0.2986, 0.6737], ["Sr", 0.7555, 0.6884, 0.3196], ["Sr", 0.0439, 0.6256, 0.5482], ["O", 0.1409, 0.1544, 0.1342], ["Sr", 0.2246, 0.1512, 0.4628], ["O", 0.8303, 0.0557, 0.5916], ["O", 0.0943, 0.9976, 0.4636], ["Sr", 0.5339, 0.6139, 0.8272], ["Sr", 0.5532, 0.2764, 0.9087], ["Sr", 0.476, 0.6384, 0.3431], ["O", 0.7604, 0.5155, 0.2069], ["Sr", 0.6071, 0.0834, 0.1399], ["Sr", 0.3186, 0.6983, 0.5609], ["O", 0.7783, 0.148, 0.1384], ["Sr", 0.4594, 0.3863, 0.2106], ["O", 0.3977, 0.3765, 0.5679], ["Ca", 0.2142, 0.3871, 0.2273], ["O", 0.3294, 0.3098, 0.0913], ["O", 0.5892, 0.731, 0.2353], ["Ca", 0.3352, 0.488, 0.7204], ["O", 0.6039, 0.9051, 0.6343], ["O", 0.6273, 0.0536, 0.3277], ["Sr", 0.8314, 0.8701, 0.6556], ["O", 0.8269, 0.9112, 0.8383], ["O", 0.4149, 0.8019, 0.4341], ["O", 0.0646, 0.489, 0.3743], ["O", 0.7915, 0.7052, 0.996], ["O", 0.3283, 0.2801, 0.3318], ["O", 0.4851, 0.4092, 0.7969], ["Sr", 0.456, 0.9549, 0.9464], ["O", 0.3786, 0.042, 0.385], ["O", 0.2884, 0.1044, 0.6243], ["O", 0.3114, 0.6141, 0.9028], ["Sr", 0.6475, 0.6193, 0.0808], ["O", 0.1959, 0.5538, 0.6297], ["Sr", 0.2588, 0.0304, 0.7883], ["Sr", 0.5008, 0.9084, 0.2831], ["Sr", 0.211, 0.7497, 0.8117], ["Sr", 0.4103, 0.2335, 0.6863], ["O", 0.7222, 0.223, 0.835], ["Ca", 0.0922, 0.393, 0.7008], ["Sr", 0.7472, 0.2299, 0.6331], ["O", 0.0493, 0.7405, 0.9294], ["Ca", 0.9578, 0.1697, 0.1431], ["O", 0.7026, 0.6884, 0.7542], ["Ca", 0.9993, 0.9042, 0.8614], ["O", 0.7467, 0.325, 0.4787], ["O", 0.5628, 0.1454, 0.577], ["Ca", 0.7504, 0.192, 0.3212], ["Sr", 0.564, 0.4486, 0.5817], ["O", 0.9712, 0.9811, 0.0394], ["Sr", 0.3192, 0.1438, 0.1903], ["O", 0.6384, 0.0079, 0.9587], ["Sr", 0.819, 0.0814, 0.9504], ["O", 0.9824, 0.4997, 0.8158], ["O", 0.8007, 0.8105, 0.4673], ["Sr", 0.1514, 0.6459, 0.2722], ["O", 0.4626, 0.613, 0.6533], ["Sr", 0.9538, 0.4859, 0.2138], ["O", 0.1393, 0.7524, 0.4547], ["O", 0.609, 0.2901, 0.2713], ["O", 0.4488, 0.1114, 0.8298], ["Sr", 0.9734, 0.8534, 0.3912], ["Sr", 0.7493, 0.338, 0.111], ["Ca", 0.1192, 0.8922, 0.6079], ["O", 0.4324, 0.9904, 0.1301], ["Sr", 0.0097, 0.1261, 0.6214], ["O", 0.215, 0.8121, 0.196], ["O", 0.0035, 0.7753, 0.6812], ["Sr", 0.3491, 0.7553, 0.0473]]}, "run_times": ["r²SCAN and HSE06 on the channel's crystal in our DFT code (8 atoms): 8 s on 16 vCPUs (Intel Xeon).", "melt, quench and vibrations of the glass with PET-MAD, 6 runs (100 atoms): 1,116 to 1,822 s each on 4 vCPUs (AMD EPYC).", "r²SCAN relaxation of the glass in our DFT code, 6 runs (100 atoms): 267 to 800 s each on 16 vCPUs (Intel Xeon).", "levels of the glass in our DFT code, once with HSE06 and twice with dielectric-dependent PBE0, 6 runs (100 atoms): 283 to 463 s each on 16 vCPUs (AMD EPYC, Intel Xeon).", "melt and quench of the insulator on the channel with PET-MAD, 10 runs (280 atoms): 740 to 1,769 s each on 16 vCPUs (AMD EPYC, Intel Xeon).", "r²SCAN relaxation of the stack in our DFT code, 10 runs (376 atoms): 290 to 1,517 s each on 16 vCPUs (AMD EPYC, Intel Xeon)."]}